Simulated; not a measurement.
{"formula": "Rb2Zn3AcF12", "space_group": "R-3m", "property": "plasma frequency and Fermi velocity", "method": {"name": "r²SCAN", "program": "The DFT code and BoltzTraP2 26.3.1", "known_error": "In our tests on 28 metals, its plasma frequencies missed the measured ones by 13% in the median and were mostly too high, most of all in the magnets Fe and FeSn, at 1.7 and 2.6 times the measured."}, "notes": ["BoltzTraP2 interpolated the bands from 595 irreducible k-points. The sums over the Fermi surface are at 300 K, without spin–orbit coupling. The plasma frequency is Drude's, unscreened. All electrons are taken to have one mean free path λ, which isn't calculated. Correlations that make electrons heavier are left out.", "These are the figures of the magnetic order that is given, and can change much with that order.", "The remaining notes are on the crystal's structure and ground state.", "Without a U, r²SCAN can turn an insulating oxide or halide with moments into a metal.", "r²SCAN can give a metal moments that are too large, or that the real one lacks, and can choose the wrong order."], "caution": "Some of these results are doubtful; see the notes after them.", "values": {"plasma_frequency_eV": 0.93, "rms_fermi_velocity_1e5_m_per_s": 0.99, "resistivity_times_mean_free_path_1e-16_ohm_m2": 62.1, "lowest_plasma_frequency_eV": 0.19, "highest_plasma_frequency_eV": 1.13, "resistivity_times_mean_free_path_along_best_axis_1e-16_ohm_m2": 42.4, "resistivity_times_mean_free_path_along_worst_axis_1e-16_ohm_m2": 895, "spin_polarisation_of_current_percent": -100}, "structure": {"cell": {"a": 7.597, "c": 16.571}, "sites": [["Rb", "6c", 0, 0, 0.3936], ["Zn", "9d", 0.5, 0, 0.5], ["Ac", "3a", 0, 0, 0], ["F", "18h", 0.1229, 0.8771, 0.1417], ["F", "18h", 0.1501, 0.8499, 0.7177]], "relaxed_in": "r²SCAN", "starting_structure": "a calculated one from the Alexandria database"}, "ground_state": {"method": "r²SCAN", "program": "dft", "energy_above_hull_meV_per_atom": 39, "magnetic_order": "ferromagnetic", "kind_of_order_is_decided_in_this_method": false}, "notes_on_the_results": {"notes": ["The plasma frequency is 1.13 eV in the ab plane and 0.19 along c, with a root mean square of 0.93.", "The resistivity times λ is 42.4 × 10⁻¹⁶ Ω m² in the ab plane and 895 along c, with a harmonic mean of 62.1.", "The mean plasma frequency is 0.00 eV for the majority spin and 0.93 eV for the minority spin, which add in squares. In these sums the two spins have 0.00 and 0.51 states per eV and atom. With one relaxation time, the current's spin polarisation is 100%, in favour of the minority spin.", "A plasma frequency under 0.2 eV may be mostly the k-mesh's noise.", "The remaining notes are on the crystal's structure and ground state.", "The magnetic order is undecided, since a rougher run with opposed spins, which are slight within the atomic spheres, ended near or below parallel spins and wasn't followed up.", "The ground state's Fermi level lies less than 0.1 eV below a gap of about 5.8 eV, with 1 hole between them for every 18 atoms."]}, "run_times": {"this_property": ["r²SCAN single point with band energies, 8 runs (18 atoms, 7×7×7 k-mesh, spin-polarised): from 71 s (bands at 88 k-points) to 3.6 min (bands at 320 k-points) on 16 vCPUs (Intel Xeon), summing to 18 min.", "BoltzTraP2, band interpolation and Boltzmann transport, 4 runs (18 atoms, 7 bands): from 3 s (44 irreducible k-points) to 4 s (595 irreducible k-points) on 4 vCPUs (Intel Xeon), summing to 13 s.", "Together these used 4.9 vCPU-hours."]}}